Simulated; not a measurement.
{"formula": "CsRu(NH3)6(ClO4)2Cl2", "space_group": "R-3", "property": "Mössbauer parameters", "of": {"nucleus": "99Ru"}, "method": {"name": "r²SCAN+rVV10", "program": "dft", "known_error": "In our tests its isomer shifts missed 11 measured ones by 0.06 mm/s on average, of a range of 1.9."}, "notes": ["The parameters are for atoms at rest. Velocities are for the γ ray of 89.4 keV. The coupling is eQVzz, for the excited level's tabulated quadrupole moment Q of +231 mb (Stone, IAEA, INDC(NDS)-0833, 2021).", "The hyperfine field rests on the calculated magnetic order, leaves out its orbital and dipolar parts, which can be as large, and isn't given as a value. In our tests on two oxides, with parallel spins, it was 0.9 and 2.9 times the measured one.", "The isomer shift is against Ru metal, from the density at the nucleus by a straight line that is fitted to the measured shifts of 11 sites. Four of those are complex ions, which we calculated in salts of our own choice. We haven't compared this nucleus's calculated couplings with measured ones.", "The gradients are those of the magnetic state, whose order, uneven filling of the orbitals or slight distortion can give a site a gradient or an asymmetry that the structure's symmetry forbids.", "The gradient at Ru depends on how its open d shell is filled, which spin–orbit coupling, left out here, can change. In our tests on four salts of Fe with nearly degenerate d orbitals, the splittings were mostly 1.6 to 3 times too large.", "The remaining notes are on the crystal's structure and ground state.", "Without a U, the gap in r²SCAN+rVV10 of a compound with moments on an open d shell can be several times too narrow.", "r²SCAN+rVV10 can choose the wrong magnetic order, or give one to a crystal that really has none."], "caution": "The crystal's structure or ground state is in some doubt; see the notes after the results.", "structure": {"cell": {"a": 7.268, "c": 27.023}, "sites": [["Cs", "3a", 0, 0, 0], ["Ru", "3b", 0, 0, 0.5], ["O", "6c", 0, 0, 0.3655], ["O", "18f", 0.0687, 0.2125, 0.7062], ["N", "18f", 0.0614, 0.5757, 0.1227], ["H", "18f", 0.0332, 0.3307, 0.5507], ["H", "18f", 0.0725, 0.5371, 0.8598], ["H", "18f", 0.0666, 0.5149, 0.0891], ["Cl", "6c", 0, 0, 0.1295], ["Cl", "6c", 0, 0, 0.3118]], "relaxed_in": "r²SCAN+rVV10", "starting_structure": "a measured one from the Crystallography Open Database"}, "values": {"sites": {"Ru": {"isomer_shift_mm_per_s": -0.39, "quadrupole_coupling_mm_per_s": 1.78, "Vzz_1e21_V_per_m2": 23.0, "asymmetry": 0, "Vzz_axis": "along c", "contact_hyperfine_field_T": null}}}, "ground_state": {"method": "r²SCAN+rVV10", "program": "dft", "energy_above_hull_meV_per_atom": 403, "magnetic_order": "ferromagnetic", "kind_of_order_is_decided_in_this_method": false}, "notes_on_the_results": {"notes": ["At Ru the calculation gives a contact hyperfine field of −21.1 T, counted as positive along the crystal's net spin moment.", "By Löwdin's projections, Ru's d orbitals hold 6.58 electrons, and dxy + dx²−y² − (dxz + dyz)/2 − dz² is +0.73, with z along the axis of Vzz. These counts move charge from anions to cations, so they compare only between sites with like neighbours, and to about 0.03 electron. A positive imbalance makes Vzz more positive, but uneven p orbitals, which aren't counted, often outweigh it.", "The remaining notes are on the crystal's structure and ground state.", "The magnetic order is undecided, since the lowest states are too close to rank with confidence. The spins lie 7.3 Å or more apart and hardly couple, so they would be paramagnetic at all but the lowest temperatures.", "The ground state leaves out spin–orbit coupling, which is strong on Ru, and can change or remove the moments, and with them the order and any gap."]}, "run_times": {"this_property": ["r²SCAN+rVV10 single point with electric field gradients (38 atoms, 100 k-points, spin-polarised): 37 s on 16 vCPUs (AMD EPYC).", "r²SCAN+rVV10 single point (38 atoms, 100 k-points, spin-polarised): 57 s on 16 vCPUs (AMD EPYC).", "Together these used 25 vCPU-minutes."]}}